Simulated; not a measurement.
{"formula": "Bi2CmTiNbO9", "space_group": "P2_1", "property": "electric field gradients and quadrupole couplings", "method": {"name": "r²SCAN", "program": "dft", "known_error": "In our tests on 74 crystals, none a known magnet or with a U, 83 quadrupole couplings lay typically 10% from the measured ones, but small ones can be far off, and in four salts with nearly degenerate d orbitals Fe's Mössbauer splittings were mostly 1.6 to 3 times too large."}, "notes": ["The gradients are for atoms at rest. Vzz is the tensor's principal value of largest size. A coupling is the size of eQVzz/h, for the isotope's tabulated quadrupole moment Q (Stone, IAEA, INDC(NDS)-0833, 2021, and for Bi arXiv:2503.19488). A site's number counts its element's sites in the structure's order. The gradients are calculated with harder PAW data than usual, which can change the gradients at elements other than Bi by about a tenth.", "Spin–orbit coupling is left out, which can move the gradients at and beside Bi and Cm. In our tests it moved some heavy elements' by next to nothing, and Bi's in Bi₂Se₃ by over half.", "The gradients are those of the magnetic state, whose order, uneven filling of the orbitals or slight distortion can give a site a gradient or an asymmetry that the structure's symmetry forbids. Where it makes a site's atoms differ, the largest is given. An NQR line leaves out the hyperfine field of that order, which would split it.", "The remaining notes are on the crystal's structure and ground state.", "Nearly all the compounds of Cm from which the hull is built are copies of like elements' compounds, so a missing competing phase is likelier than usual.", "With spin–orbit coupling a gap in r²SCAN is usually too narrow, so it needn't be nearer the real one than the gap without.", "r²SCAN can choose the wrong magnetic order, or give one to a crystal that really has none."], "caution": "Some of these results are doubtful; see the notes after them.", "values": {"sites": {"Bi1": {"Vzz_1e21_V_per_m2": -40.4, "asymmetry": 0.49, "Vzz_axis": "at 21° to its shortest bond (to O)", "isotope": "209Bi", "quadrupole_coupling_size_MHz": 412, "highest_NQR_line_MHz": 67.4}, "Bi2": {"Vzz_1e21_V_per_m2": -43.8, "asymmetry": 0.41, "Vzz_axis": "at 16° to its shortest bond (to O)", "isotope": "209Bi", "quadrupole_coupling_size_MHz": 447, "highest_NQR_line_MHz": 73.5}, "Cm": {"Vzz_1e21_V_per_m2": null}, "Ti": {"Vzz_1e21_V_per_m2": -2.82, "asymmetry": 0.93, "isotope": "49Ti", "quadrupole_coupling_size_MHz": 16.9, "highest_NQR_line_MHz": 3.28}, "Nb": {"Vzz_1e21_V_per_m2": 4.17, "asymmetry": 0.76, "isotope": "93Nb", "quadrupole_coupling_size_MHz": 32.3, "highest_NQR_line_MHz": 5.12}, "O1": {"Vzz_1e21_V_per_m2": 2.16, "asymmetry": 0.88, "isotope": "17O", "quadrupole_coupling_size_MHz": 1.34, "highest_NQR_line_MHz": 0.36}, "O2": {"Vzz_1e21_V_per_m2": -2.89, "asymmetry": 0.59, "isotope": "17O", "quadrupole_coupling_size_MHz": 1.79, "highest_NQR_line_MHz": 0.506}, "O3": {"Vzz_1e21_V_per_m2": 2.24, "asymmetry": 0.67, "isotope": "17O", "quadrupole_coupling_size_MHz": 1.39, "highest_NQR_line_MHz": 0.388}, "O4": {"Vzz_1e21_V_per_m2": -3.64, "asymmetry": 0.72, "isotope": "17O", "quadrupole_coupling_size_MHz": 2.25, "highest_NQR_line_MHz": 0.624}, "O5": {"Vzz_1e21_V_per_m2": -3.33, "asymmetry": 0.84, "isotope": "17O", "quadrupole_coupling_size_MHz": 2.06, "highest_NQR_line_MHz": 0.56}, "O6": {"Vzz_1e21_V_per_m2": -2.22, "asymmetry": 0.83, "isotope": "17O", "quadrupole_coupling_size_MHz": 1.37, "highest_NQR_line_MHz": 0.373}, "O7": {"Vzz_1e21_V_per_m2": -1.66, "asymmetry": 0.97, "isotope": "17O", "quadrupole_coupling_size_MHz": 1.03, "highest_NQR_line_MHz": 0.273}, "O8": {"Vzz_1e21_V_per_m2": 2.13, "asymmetry": 0.22, "isotope": "17O", "quadrupole_coupling_size_MHz": 1.32, "highest_NQR_line_MHz": 0.392}, "O9": {"Vzz_1e21_V_per_m2": 1.43, "asymmetry": 0.23, "isotope": "17O", "quadrupole_coupling_size_MHz": 0.886, "highest_NQR_line_MHz": 0.263}}}, "structure": {"cell": {"a": 5.411, "b": 5.449, "c": 12.856, "beta": 101.75}, "sites": [["Bi", "2a", 0.0226, 0.0094, 0.1016], ["Bi", "2a", 0.4265, 1, 0.8975], ["Cm", "2a", 0.2446, 0.0432, 0.4999], ["Ti", "2a", 0.3336, 0.5731, 0.6709], ["Nb", "2a", 0.1751, 0.5767, 0.3294], ["O", "2a", 0.0266, 0.8129, 0.6237], ["O", "2a", 0.0231, 0.582, 0.1865], ["O", "2a", 0.0949, 0.3139, 0.6243], ["O", "2a", 0.2367, 0.78, 0.9988], ["O", "2a", 0.2623, 0.2805, 0.999], ["O", "2a", 0.3285, 0.5904, 0.8095], ["O", "2a", 0.3276, 0.6103, 0.4991], ["O", "2a", 0.367, 0.892, 0.3284], ["O", "2a", 0.4691, 0.3887, 0.3286]], "relaxed_in": "r²SCAN", "starting_structure": "a guess, made by putting other elements into another crystal's structure, with its cell estimated from like compounds, by learned potentials and a fit to DFT's volumes"}, "ground_state": {"method": "r²SCAN", "program": "dft", "energy_above_hull_meV_per_atom": 0, "magnetic_order": "antiferromagnetic"}, "notes_on_the_results": {"notes": ["In 10²¹ V/m², Vzz comes out as −20.7 (asymmetry 0.46) at Cm. That isn't given as a value, since the f shell may be partly filled, and this calculation can't be relied on for which of its orbitals are filled.", "By Löwdin's projections, Bi1's p orbital along the axis of Vzz holds 0.61 electrons, and the two across it 0.50 each on average; Bi2's p orbital along the axis of Vzz holds 0.61 electrons, and the two across it 0.50 each on average. These counts move charge from anions to cations, so they compare only between sites with like neighbours, and to about 0.03 electron. In our tests an imbalance of under 0.2 electron followed the gradient poorly.", "Where the asymmetry is near 1, Vzz's sign and axis say little.", "The remaining notes are on the crystal's structure and ground state.", "Without spin–orbit coupling, a wide gap in r²SCAN of an oxide of Bi is typically within about 10% of the measured edge of absorption."]}, "run_times": {"this_property": ["r²SCAN single point with electric field gradients (28 atoms, 112 k-points, spin-polarised, 800 eV cutoff): 7.8 min on 16 vCPUs (Intel Xeon).", "r²SCAN single point (28 atoms, 112 k-points, spin-polarised): 6.1 min on 16 vCPUs (Intel Xeon).", "Together these used 3.7 vCPU-hours."]}}